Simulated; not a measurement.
{"formula": "C16H8Cl2Cu2N4O2", "space_group": "P-1", "property": "Seebeck coefficient against doping and temperature", "of": {"carriers": "holes"}, "method": {"name": "Boltzmann equation at a constant relaxation time, on HSE06's bands with spin–orbit coupling, as our own script fitted them to its levels and r²SCAN's", "program": "The DFT code and BoltzTraP2 26.3.1", "known_error": "In our tests on 16 doped crystals with gaps under 1 eV in r²SCAN, it missed 66 measured coefficients by 20 μV/K in the median, and nine in ten by under 70. Our checks add no k-points between the lines that a note describes, so a value can occasionally be off by several times what they show, above all where many bands cross near an edge, as in a supercell."}, "notes": ["Each mass is that of one parabolic band with as many holes and the same conductivity or Seebeck coefficient. Those are of the holes alone, and count the undoped crystal's own among them.", "While one sign of carrier conducts, the coefficient depends on how the relaxation time changes with energy, and not on its length. The second set of values has scattering in proportion to the density of states, which in doped crystals missed measurements by more, nearly always falling short, and sometimes had the wrong sign.", "The highest power factor is sought among the dopings of 10¹⁷ to 10²¹ per cm³ that give the coefficient the carriers' own sign, and leave the Fermi level within 0.5 eV of the gap.", "Doping only moves the Fermi level in the static crystal's bands, which is crude at 10²¹ per cm³. Phonon drag and polarons are left out, and whether the crystal can be so doped or so heated isn't calculated.", "The remaining notes are on the crystal's structure and ground state.", "r²SCAN binds monovalent Cu in halides too weakly against divalent Cu and the metal, by 0.3 to 0.5 eV for each Cu atom in our tests against measurement. So it makes the real CuCl, CuBr and CuI unstable, and halides with less Cu too stable.", "r²SCAN+rVV10 puts Cu's and Ag's filled d levels too high, so such a compound's gap is typically 0.6 to 1.1 eV too narrow, and can close."], "caution": "Some of these results are doubtful; see the notes after them.", "values": {"net_doping_per_cm3": [1e+18, 1e+19, 1e+20, 1e+21], "seebeck_coefficient_microvolt_per_K": {"300 K": [693, 494, 297, 110], "600 K": [668, 553, 355, 156], "900 K": [368, 460, 378, 178]}, "seebeck_coefficient_with_scattering_by_density_of_states_microvolt_per_K": {"300 K": [701, 502, 306, 110], "600 K": [698, 560, 363, 163], "900 K": [454, 502, 389, 190]}, "seebeck_coefficient_by_axis_microvolt_per_K": {"best conducting": {"300 K": [708, 510, 311, 117], "600 K": [715, 562, 364, 161], "900 K": [472, 507, 384, 182]}, "second": {"300 K": [621, 423, 221, 16], "600 K": [573, 463, 264, 58], "900 K": [-436, 151, 285, 78]}, "third": {"300 K": [null, null, null, null], "600 K": [-497, null, null, null], "900 K": [294, -232, null, null]}}, "conductivity_over_relaxation_time_1e18_per_ohm_m_s": {"300 K": [0.0047, 0.047, 0.47, 4.6], "600 K": [0.0056, 0.047, 0.47, 4.8], "900 K": [0.049, 0.072, 0.47, 4.7]}, "conductivity_over_relaxation_time_by_axis_1e18_per_ohm_m_s": {"best conducting": {"300 K": [0.012, 0.12, 1.2, 13], "600 K": [0.015, 0.13, 1.3, 14], "900 K": [0.12, 0.2, 1.3, 13]}, "second": {"300 K": [0.0023, 0.023, 0.21, 0.87], "600 K": [0.0014, 0.012, 0.11, 0.66], "900 K": [0.015, 0.013, 0.073, 0.48]}, "third": {"300 K": [null, null, null, null], "600 K": [0.00049, null, null, null], "900 K": [0.0067, 0.0079, null, null]}}, "undoped_seebeck_coefficient_microvolt_per_K": {"600 K": 359, "900 K": 350}, "undoped_seebeck_coefficient_with_scattering_by_density_of_states_microvolt_per_K": {"600 K": 486, "900 K": 442}, "undoped_seebeck_coefficient_by_axis_microvolt_per_K": {"best conducting": {"600 K": 571, "900 K": 462}, "second": {"600 K": -653, "900 K": -446}, "third": {"600 K": 426, "900 K": 295}}, "undoped_conductivity_over_relaxation_time_1e18_per_ohm_m_s": {"600 K": 0.0026, "900 K": 0.047}, "undoped_conductivity_over_relaxation_time_by_axis_1e18_per_ohm_m_s": {"best conducting": {"600 K": 0.0059, "900 K": 0.12}, "second": {"600 K": 0.0013, "900 K": 0.016}, "third": {"600 K": 0.0005, "900 K": 0.0065}}, "undoped_carriers_of_each_sign_per_cm3": {"600 K": 3.8e+17, "900 K": 7.8e+18}, "fermi_level_below_the_valence_band_top_eV": {"300 K": [-0.15, -0.09, -0.03, 0.06], "600 K": [-0.34, -0.23, -0.1, 0.05], "900 K": [-0.39, -0.34, -0.19, 0.02]}, "conductivity_mass_in_electron_masses": {"300 K": [5.9, 5.9, 6.0, 6.2], "600 K": [6.0, 6.0, 6.0, 5.9], "900 K": [6.0, 6.0, 6.0, 6.0]}, "seebeck_mass_in_electron_masses": {"300 K": [4.7, 4.7, 4.6, 4.1], "600 K": [3.7, 3.7, 3.7, 3.2], "900 K": [3.0, 3.0, 3.0, 2.6]}, "highest_power_factor_over_relaxation_time_1e10_W_per_m_K2_s": {"300 K": 6.0, "600 K": 12, "900 K": 15}, "doping_at_that_power_factor_per_cm3": {"300 K": 5e+20, "600 K": 8e+20, "900 K": 1e+21}, "seebeck_coefficient_at_that_power_factor_microvolt_per_K": {"300 K": 162, "600 K": 173, "900 K": 182}, "gap_of_these_bands_eV": 0.8}, "structure": {"cell": {"a": 3.638, "b": 9.026, "c": 10.893, "alpha": 77.35, "beta": 90.7, "gamma": 87.39}, "sites": [["Cu", "2i", 0.1448, 0.0665, 0.3527], ["C", "2i", 0.0159, 0.4991, 0.2262], ["C", "2i", 0.0565, 0.3025, 0.6566], ["C", "2i", 0.1021, 0.45, 0.6669], ["C", "2i", 0.1145, 0.7946, 0.2459], ["C", "2i", 0.178, 0.5959, 0.1301], ["C", "2i", 0.3443, 0.984, 0.1179], ["C", "2i", 0.3757, 0.8614, 0.0589], ["C", "2i", 0.4586, 0.1372, 0.0603], ["O", "2i", 0.4056, 0.2485, 0.108], ["N", "2i", 0.1894, 0.9435, 0.2319], ["N", "2i", 0.2271, 0.7414, 0.1413], ["H", "2i", 0.0222, 0.6166, 0.7818], ["H", "2i", 0.1506, 0.2589, 0.5768], ["H", "2i", 0.2356, 0.5286, 0.5934], ["H", "2i", 0.2743, 0.5674, 0.0444], ["Cl", "2i", 0.3544, 0.8259, 0.5786]], "relaxed_in": "r²SCAN+rVV10", "starting_structure": "a measured one from the Crystallography Open Database"}, "ground_state": {"method": "r²SCAN+rVV10", "program": "dft", "energy_above_hull_meV_per_atom": 234, "magnetic_order": "none"}, "notes_on_the_results": {"notes": ["The holes are so heavy that they may hop rather than move in bands, which the calculation assumes.", "The bands are r²SCAN's, corrected by a fit to HSE06's own levels at 38 k-points. Near the edges the fit misses a point that is left out of it by about 3 meV, on average.", "The bands have a gap of 0.80 eV. HSE06 was made self-consistent on a thin k-mesh, which can widen a narrow gap by about 0.05 eV.", "Within 0.3 eV of their top, the valence bands have maxima at Γ (one valley) and at the zone-boundary point k = (0, 0, 0.5) (one valley, 0.09 eV lower). Here k is in the reciprocal axes of the conventional cell. Valleys with a barrier of under 15 meV between them count as one. Where two bands cross, the interpolation can make the crossing look like a valley.", "The sums count the calculated bands' states within 1.2 eV of the band edges, with BoltzTraP2's limit on the Fermi function's argument (fd._FD_XMAX) set to 60. For the second set, our script finds the mean squared velocity at each energy in bins of 0.005 meV, on up to eight randomly shifted k-meshes.", "BoltzTraP2 interpolated the bands from 362 k-points that symmetry leaves distinct, and misses further points near the edges by about 1 meV. The crystal's lattice planes lie up to 10.6 Å apart, so each k-point near a band edge was put on a line of 12 across the zone, at right angles to those planes. As a check, the sums were repeated with lines of half as many, and with a Fourier series that is smoother from one line to the next, each time with other random shifts. That changes the given tables of Seebeck coefficients and conductivities by 2% or less, with a coefficient's size taken as at least 86 μV/K and at most 500. The values along an axis are null wherever it conducts under 2% as well as the best, since the fit's errors of a few meV can exceed the bands' own dispersion along it.", "The undoped crystal's own electrons and holes change the coefficient by 10 μV/K or more up to 10¹⁸ per cm³ at 600 K and up to 10¹⁹ at 900 K, and the second set's often at heavier doping and lower temperature too. Those values hang on the gap, and on giving electrons and holes the same relaxation time.", "The undoped values hang on the gap, and the coefficient above all on the assumption that electrons and holes have the same relaxation time. At 300 K so few carriers cross the gap that they aren't given.", "The values without an axis are for grains of all orientations side by side. In so low a symmetry the axes are the conductivity's principal ones, which are found anew at each doping and temperature. It can conduct under 5% as well along the second and along the third as it does at best, so the coefficient there is of little use, and a few carriers of the other sign can set it.", "The remaining notes are on the crystal's structure and ground state.", "Its volume ends 5% smaller than in the measured structure from which it began. The calculation leaves out thermal and zero-point expansion."]}, "run_times": {"this_property": ["r²SCAN single point, 2 runs (34 atoms): 9 s (32 k-points) and 19 s (120 k-points) on 16 vCPUs (AMD EPYC).", "r²SCAN single point with band energies, 2 runs (34 atoms, 72 k-points): 13 s (bands at 29 k-points) and 27 s (bands at 193 k-points) on 16 vCPUs (AMD EPYC).", "r²SCAN+SOC single point with band energies, 4 runs (34 atoms, 60 k-points): from 46 s (bands at 40 k-points) to 1.8 min (bands at 57 k-points) on 16 vCPUs (Intel Xeon), summing to 5.0 min.", "Gaussian-process model of a hybrid's correction to the bands, 3 runs: 1 to 2 s each on 4 vCPUs (Intel Xeon), summing to 4 s.", "HSE06+SOC single point with band energies, 2 runs (34 atoms, 12 k-points, light settings): 76 s (bands at 12 k-points) and 2.1 min (bands at 18 k-points) on 32 vCPUs.", "r²SCAN+SOC single point with band energies, 3 runs (34 atoms, 60 k-points, bands at 86 k-points): 59 s to 4.9 min each on 16 vCPUs (Intel Xeon), summing to 7.0 min.", "BoltzTraP2, band interpolation and Boltzmann transport, 3 runs (34 atoms, 6 bands): from 9 s (182 irreducible k-points) to 11 s (362 irreducible k-points) on 4 vCPUs (AMD EPYC), summing to 31 s.", "BoltzTraP2, band interpolation and search for valleys (34 atoms, 6 bands, 110 irreducible k-points): 2 s on 4 vCPUs (AMD EPYC).", "Together these used 5.3 vCPU-hours."]}}